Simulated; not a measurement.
{"formula": "Tl3PbI5", "space_group": "P2_12_12_1", "property": "refractive index and optical absorption", "method": {"name": "r²SCAN+rVV10 by independent particles, moved to HSE06's gap, without excitons, local fields, phonons or spin–orbit coupling", "program": "dft", "known_error": "In our tests on 54 crystals with direct gaps over 1.2 eV, it missed the refractive index measured below the gap by 3% on average, while Abbe numbers were about a quarter too high, and absorption near the edge was often only half the measured."}, "notes": ["If p, d or f levels of Tl, Pb and I form a band edge, spin–orbit coupling mixes them, which can brighten a weak or forbidden transition, though not one that parity forbids.", "The onsets share the error of HSE06's gap. In our tests on ten halides of Tl or Pb, HSE06 without spin–orbit coupling missed the measured gap by 0.3 eV on average, either way.", "In our tests on five halides of Tl or Pb, HSE06's gap with the coupling was 0.4 to 1.0 eV narrower than the measured one.", "The remaining notes are on the crystal's structure and ground state.", "Without spin–orbit coupling, the gap in r²SCAN+rVV10 of a halide of Tl or Pb is typically about 10% too narrow.", "With spin–orbit coupling a gap in r²SCAN+rVV10 is usually too narrow, so it needn't be nearer the real one than the gap without."], "caution": "Some of these results are doubtful; see the notes after them.", "values": {"refractive_index_at_long_wavelengths": 2.55, "electronic_permittivity": 6.5, "refractive_index_at_589_nm": 2.77, "refractive_index_at_589_nm_by_polarisation": {"along a": 2.75, "along b": 2.79, "along c": 2.79}, "birefringence_at_long_wavelengths": 0.025, "birefringence_at_589_nm": 0.037, "abbe_number": 8.7, "onset_of_direct_absorption_at_1_per_μm_eV": 3.27, "onset_above_band_gap_eV": 0.11, "onset_of_direct_absorption_at_10_per_μm_eV": 3.46, "direct_absorption_at_589_nm_per_μm": 0, "efficiency_of_an_ideal_solar_cell_0.5_μm_thick_by_direct_absorption_percent": 2.4}, "structure": {"cell": {"a": 8.891, "b": 9.638, "c": 16.125}, "sites": [["Tl", "4a", 0.059, 0.0944, 0.2877], ["Tl", "4a", 0.075, 0.1711, 0.9747], ["Tl", "4a", 0.2182, 0.7026, 0.0554], ["Pb", "4a", 0.0733, 0.5446, 0.7947], ["I", "4a", 0.0862, 0.9979, 0.5235], ["I", "4a", 0.083, 0.8537, 0.8669], ["I", "4a", 0.0955, 0.4432, 0.3912], ["I", "4a", 0.2337, 0.2118, 0.7766], ["I", "4a", 0.2284, 0.3445, 0.1472]], "relaxed_in": "r²SCAN+rVV10", "starting_structure": "a calculated one from the Materials Project"}, "ground_state": {"method": "r²SCAN+rVV10", "program": "dft", "energy_above_hull_meV_per_atom": 4, "magnetic_order": "none"}, "notes_on_the_results": {"notes": ["Every transition is moved up by 0.35 eV, which makes the least direct gap 3.22 eV, as in HSE06. The band gap in HSE06 is 3.17 eV, and without phonons nothing is absorbed between the two.", "The transition across r²SCAN+rVV10's least direct gap, at Γ, is forbidden or nearly so: its Kane energy 2|p|²/m is under 0.01 eV. The first transition at that point whose mean Kane energy is 1 eV or more lies 0.43 eV higher.", "The polarisations' onsets lie close together: their spread, from where one reaches 1 per μm to where all do, is 0.03 eV.", "Up to 10 eV, the mean ε₂, smoothed by 0.1 eV, has peaks of 15 at 4.4 eV and 4.0 at 8.3 eV.", "Sunlight (AM1.5G) offers 1.2 mA/cm² above the band gap of 3.17 eV, of which a film 500 nm thick on a mirror, with no reflection at its front, absorbs 0.9 by direct transitions. With only the radiative loss of a perfect absorber with that gap, a film's efficiency would be 2.4%.", "Spin–orbit coupling, which is left out, narrows the least direct gap by 0.71 eV, and may move the onsets by as much. The Abbe number would be lower, with the edge so near to blue light. A solar cell's efficiency could be far from this one.", "The remaining notes are on the crystal's structure and ground state.", "The ground state's band edges weren't searched for again with spin–orbit coupling, so its gap with that may be too wide."]}, "run_times": {"this_property": ["HSE06 single point with band energies (36 atoms, 4 k-points, bands at 9 k-points): 6.8 min on 32 vCPUs (Intel Xeon).", "r²SCAN+rVV10 single point with independent-particle optics (36 atoms, 18 k-points, 506 bands, k·p interpolation between the k-points): 2.7 min on 16 vCPUs (AMD EPYC).", "r²SCAN+rVV10 single point with independent-particle optics (36 atoms, 18 k-points, 1 k-point for the optics, 90 empty bands): 2.5 min on 16 vCPUs (Intel Xeon).", "Together these used 5.0 vCPU-hours."]}}